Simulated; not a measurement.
{"fragment": "TaF5", "formula": "TaF5", "covered_by": "C2H5*, 7 in the cell, or 5.0 a nm²", "face": "Al₃Ta(110)", "about": "Part of a network of reactions for the thermal atomic layer deposition of Al3Ta on itself. The slab was cut from the crystal at rev-vdW-DF2's lattice (a = 3.846, c = 8.550 Å), and is 8.1 Å thick, with its lowest 57% of atoms held and Al outermost. In rev-vdW-DF2 it had the lowest surface energy of 23 endings of 9 low-index faces that aren't polar, each in its smallest cell, at chemical potentials midway between those of the film's equilibria with its two neighbouring solids. In rev-vdW-DF2's tests of this slab with Cl, CO and an adatom, a finer k-mesh than the energies' moved an energy of adsorption by up to 0.01 eV (0.7%), a wider cell (where the site was the same) by 0.01 eV (0.6%), and more held layers by 0.04 eV (2.3%), where the percentages are of those energies' mean size.", "method": "Plane-wave PAW DFT in our DFT code. rev-vdW-DF2 made the structures and vibrations, from starts that learned potentials proposed, and r²SCAN+rVV10, optB88-vdW and RPBE are single points on those structures. optB88-vdW is close kin to rev-vdW-DF2, so their agreement shows little. RPBE has no dispersion, so it binds large fragments too weakly, to the slab and to each other. A star marks what is adsorbed. Energies are electronic, with no zero-point energy unless they say so. PET-MAD ran with D3 dispersion. The slab is Al66Ta18, with its lowest 48 atoms held, in a cell of 1.40 nm² by 27.5 Å, with a dipole correction. Its k-mesh is 2×2 shifted for structures and 3×3 for energies, which are extrapolated from a Gaussian smearing of 0.2 eV. Each energy had a search for lower electronic states. rev-vdW-DF2's also tested for a magnet, and the other methods have spin only where it found one. In a bond or a structure the slab's atoms are marked (s) and the layer's (l), and z is from the slab's highest atom under the layer alone. Atoms count as bonded within 1.22 times the sum of their covalent radii plus 0.1 Å, and hollows of different stacking aren't told apart. Wavenumbers are with the slab held still, so by the reduced mass the stretch of a bond to one of its atoms is too low, by up to about half where that atom is much the lighter. The layer is held still too, so the stretch of a heavy atom's bond to one of its light atoms can be several times too low. The layer's copies are spectators, and whatever the equation names is added to them. Every structure has that same count, which stay whole on the slab but are arranged anew, and its energy is taken against the layer alone, as its own search arranged it, which needn't be the lowest way. What is added can squeeze the spectators into the rest of a small cell, which can cost more than on a wide face at this coverage. Only a metal atom that is added, bare or in a complex, may bond to spectators, and not if one of its ligands is their like. Any other bond to one counts as another species, and so as another step. Whether such a layer would form, or last at a process's temperature, isn't tested here.", "the_layer_alone_in_rev-vdW-DF2": {"copies_by_their_bonds": {"C to 1 Al": 7}}, "known_errors": ["Against 9 binding energies of H, O and small molecules on Ru, Rh and Ir, derived from measurements, the mean absolute error was 0.33 eV (29% of the mean size) in rev-vdW-DF2, 0.49 (43%) in r²SCAN+rVV10, 0.33 (29%) in optB88-vdW and 0.29 (25%) in RPBE. In rev-vdW-DF2, all of them were too strong. RPBE's error is mostly that of NH₃ and two alkanes, which it binds too weakly or not at all. In rev-vdW-DF2, 7 differences between them of over 0.2 eV (0.61 on average) were 25% off, and 100% had the right sign. So rev-vdW-DF2 missed our pass mark (0.2 eV and 25%, with differences under 50% off and 85% right in sign). Trends between faces are barely tested. No measured case had a halogen, a precursor or a large ligand, or was on Mo or a compound.", "In all 26 whole reactions that were checked against tabulated enthalpies (of metal halides, carbonyls and RuO₄), all four methods put the way from the gaseous precursor to the film too far uphill, by a mean 1.6 to 1.9 eV a molecule (47% to 57% of the mean size). Their spread doesn't show this error, and how it's shared among the steps is unknown.", "That check is of clean faces. Among spectators only two values were checked, water's binding among O on Ru and CO's barrier to burning among O on Rh (with 0.44 of a layer, against the measured 0.5), and the mean absolute error was 0.18 eV (20% of the mean size) in rev-vdW-DF2, 0.33 (37%) in r²SCAN+rVV10, 0.18 (21%) in optB88-vdW and 0.27 (30%) in RPBE. These are too few for a pass.", "A lower arrangement may exist. A fragment that is no step's reactant has seldom had such a start.", "Of 161 random states and tops on covered faces, a search twice as long from another seed found one lower by over 0.1 eV for 29 (18%), by 1.12 eV at most, and only a higher one for 25. It found one for 1 of the 2 that had none.", "In 14 random cases with no spin in the narrower cells, VASP's r²SCAN+rVV10 gave the saddles' heights over their two ends within 0.008 eV of this program's on average (1.0% of their mean size), and 0.04 eV at worst."], "search": "The learned potential PET-MAD relaxed 56 starts, and then 48 changes to the lowest. The starts brought the free molecule down onto the layer or into a hole in it, or took its poses from the clean face, so a lower form may lie behind a barrier. Some were set aside, as a spectator rose out of contact with the slab (1 start). Another learned potential relaxed the lowest again. DFT relaxed 4 of the proposed structures.", "reaction": "TaF5(g) → TaF5*", "its_energy_eV": {"covered": {"rev-vdW-DF2": -0.69, "r²SCAN+rVV10": -1.21, "optB88-vdW": -0.83, "RPBE": 1.24, "range": "2.45 eV, 247% of their mean size (0.52 eV without RPBE)", "signs": "differ, but only by RPBE's"}, "clean": {"rev-vdW-DF2": -2.21, "r²SCAN+rVV10": -2.57, "optB88-vdW": -2.34, "RPBE": -0.88}}, "rise_from_the_clean_face_eV": {"rev-vdW-DF2": 1.52, "r²SCAN+rVV10": 1.36, "optB88-vdW": 1.51, "RPBE": 2.12, "range": "0.76 eV, 47% of their mean size (0.16 eV without RPBE)", "signs": "agree"}, "entrance": {"about": "A rough estimate of what it costs to get through the layer. PET-MAD pressed the molecule through the layer onto the slab and lifted it off in several ways, and DFT relaxed only the highest point of the lowest one or two, with the height of its centre held and springs that keep its bonds from stretching far, which can raise it. A point whose layer then moved by over 0.8 Å is passed over, so the easiest way in may be lower. It lay 1.9 Å from the slab. That is no saddle, it includes any rearranging of the layer, and the factor has no entropy. In rev-vdW-DF2 it takes 0.6 eV/Å to hold it there, so it's on a steep slope, and the top lies elsewhere. The layer moved by up to 0.4 Å in that relaxation, so a point further in may lie higher.", "above_the_free_molecule_eV": {"r²SCAN+rVV10": 0.35, "optB88-vdW": 0.6, "RPBE": 2.57, "signs": "agree"}, "°C": [200, 300, 400], "log10_Boltzmann_factor": {"rev-vdW-DF2": [-7.9, -6.5, -5.5], "r²SCAN+rVV10": [-3.8, -3.1, -2.6], "optB88-vdW": [-6.4, -5.3, -4.5], "RPBE": [-27.3, -22.6, -19.2], "range": [23.5, 19.5, 16.6], "range_without_RPBE": [4.1, 3.4, 2.9]}}, "in_rev-vdW-DF2": {"bonded": "Ta to 4 Al and 1 Ta; F to 1 Al (×4)", "bonded_on_the_clean_face": "Ta to 4 Al and 1 Ta; F to 1 Al (×4)", "bonds_to_the_slab_Å": {"Ta1–Ta(s)": [2.79], "Ta1–Al(s)": [3.04, 3.06, 3.07, 3.08], "F3–Al(s)": [1.8], "F4–Al(s)": [2.08], "F5–Al(s)": [1.8], "F6–Al(s)": [1.98]}, "own_bonds_Å": {"Ta1–F2": 1.9, "Ta1–F3": 2.17, "Ta1–F4": 1.97, "Ta1–F5": 2.18, "Ta1–F6": 1.99}, "bader_charge_e": -1.92, "bader_charges_e": {"Ta1": 2.02, "F2": -0.63, "F3": -0.86, "F4": -0.78, "F5": -0.86, "F6": -0.8}, "work_function_eV": {"the_layer_alone": 4.51, "with_it": 4.79}, "to_the_nearest_spectators_Å": ["F2–H(l) 2.27", "F4–H(l) 2.31", "F6–C(l) 2.81"], "structure_Å": "Ta1 0.00 0.00 1.25; F2 1.10 -0.07 2.81; F3 1.08 1.88 1.38; F4 -1.52 -1.23 1.52; F5 0.84 -2.00 1.38; F6 -1.34 1.45 1.53; Ta(s) 0.02 0.00 -1.54; Al(s) 1.35 -2.26 -0.32; Al(s) -1.42 2.19 -0.31; Al(s) -1.47 -2.15 -0.35; Al(s) 1.39 2.23 -0.35; H(l) 2.66 1.54 3.17; H(l) -3.04 -1.17 3.26; C(l) -4.12 1.40 1.84"}, "run_times": ["a search for a fragment's layers with the learned potential PET-MAD (210 atoms): 9,324 s on 16 vCPUs (AMD EPYC).", "anneals by molecular dynamics, and relaxations with a learned potential, and not DFT (133 atoms): 137 s on one shared H100.", "relaxations with a learned potential, and not DFT, 2 runs (133 to 139 atoms): 2 to 3 s each on one shared H100.", "rev-vdW-DF2 relaxation of a slab in our DFT code, 9 runs (133 to 139 atoms): 172 to 343 s each on 16 vCPUs (AMD EPYC).", "rev-vdW-DF2 single point on a slab in our DFT code, with a search for lower electronic states, 5 runs (133 to 139 atoms): 45 to 934 s each on 16 vCPUs (AMD EPYC, Intel Xeon).", "a search for a fragment's poses with the learned potential PET-MAD (90 atoms): 678 s on 16 vCPUs (AMD EPYC).", "a search for a fragment's poses among spectators with the learned potential PET-MAD (139 atoms): 1,514 s on 16 vCPUs (AMD EPYC).", "r²SCAN+rVV10 single point on a slab in our DFT code, with a search for lower electronic states, 3 runs (133 to 139 atoms): 175 to 349 s each on 16 vCPUs (AMD EPYC, Intel Xeon).", "optB88-vdW single point on a slab in our DFT code, with a search for lower electronic states, 3 runs (133 to 139 atoms): 75 to 266 s each on 16 vCPUs (AMD EPYC, Intel Xeon).", "RPBE single point on a slab in our DFT code, with a search for lower electronic states, 3 runs (133 to 139 atoms): 58 to 82 s each on 16 vCPUs (AMD EPYC).", "rev-vdW-DF2 force constants of an adsorbate by finite differences in our DFT code (139 atoms): 548 s on 16 vCPUs (AMD EPYC).", "rev-vdW-DF2 relaxation with a molecule's height held in our DFT code, with the learned potential PET-MAD choosing the steps, 2 runs (139 atoms): 155 to 345 s each on 16 vCPUs (AMD EPYC)."]}